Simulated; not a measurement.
{"formula": "MnZn5", "space_group": "Cmmm", "property": "orbital make-up of the electronic states", "method": {"name": "r²SCAN, with Löwdin's projections of the states", "program": "our DFT code", "known_error": "In our tests on 61 crystals, our DFT code and VASP agreed within 0.05 eV on a centre and 1 point on a share nine times in ten, but another choice of orbitals often changes a share by 10 to 60% of itself, and typically moves a centre by 0.1 eV, or by 0.3 for an early metal's d and 0.7 for a metal's p."}, "notes": ["Our DFT code projects the states on free atoms' orbitals, made orthogonal by Löwdin's method, and our own script averages over energy, so counts and shares are approximate.", "A shell's centre is the mean energy of the middle 80% of its filled states, over all its element's atoms, and its marks are the means around their 10% and 90% points. Its count includes its share of the bonds, so a formally empty shell has one too.", "In our tests against measurement (in arXiv:1505.05245 and arXiv:2007.11150), r²SCAN put the d states of Zn and Cd 1.6 to 3.2 eV too high.", "Energies are from the Fermi level, and states are counted down to −12 eV, or −17 for Zn 3d. A shell may have gaps between its marks, so its centre is a mean and needn't be a level. Weight in a distant band can pull a mark far out, and the centre too.", "Densities of states are of both spins, and are converged to about 5%, except beside narrow peaks and in dips. Those at the Fermi level are averaged over about 0.1 eV, so beside a steep edge they take in its tail.", "The remaining notes are on the crystal's structure and ground state.", "A non-collinear magnetic order, of which none was calculated, may be lower.", "r²SCAN can give a metal moments that are too large, or that the real one lacks, and can choose the wrong order."], "caution": "Some of these results are doubtful; see the notes after them.", "structure": {"cell": {"a": 3.804, "b": 11.488, "c": 3.83}, "sites": [["Mn", "2a", 0, 0, 0], ["Zn", "2c", 0.5, 0, 0.5], ["Zn", "4i", 0, 0.3305, 0], ["Zn", "4j", 0, 0.1644, 0.5]], "relaxed_in": "r²SCAN", "starting_structure": "a calculated one from the Alexandria database"}, "values": {"filled_shells": {"Mn 3d": {"electrons_per_atom": 5.9, "centre_eV": -2.83, "lower_mark_eV": -4.5, "upper_mark_eV": -0.8}, "Zn 3d": {"electrons_per_atom": 10.0, "centre_eV": -7.81, "lower_mark_eV": -8.5, "upper_mark_eV": -7.2}}, "states_at_the_fermi_level_per_eV_per_atom": 0.3, "mean_states_per_eV_per_atom_in_ranges_from_the_fermi_level": {"−1.5 to 0 eV": 0.35, "−0.3 to 0 eV": 0.33, "0 to 0.3 eV": 0.31, "0 to 1.5 eV": 0.32}, "shares_at_the_fermi_level_percent": {"Mn 3d": 37, "Zn 3d": 2, "the rest": 61}, "states_at_the_fermi_level_per_eV_per_atom_of_its_element": {"Mn 3d": 0.66, "Zn 3d": 0.008}}, "ground_state": {"method": "r²SCAN", "program": "our DFT code", "energy_above_hull_meV_per_atom": 8, "magnetic_order": "antiferromagnetic"}, "notes_on_the_results": {"notes": ["Within 1.5 eV of the Fermi level the density of states, per eV and atom and averaged over about 0.1 eV, is highest (0.39) at the upper end of that range. Within 1.5 eV of the Fermi level it is lowest (0.30) at +1.15 eV.", "The rest of the states lies in shells that aren't named, such as most elements' outer s, or in no orbital, as between the atoms. At the Fermi level it is so large that the named shells are a poor description. Most metals' empty p shells aren't projected on, so their neighbours' counts and shares take in part of that weight.", "The remaining notes are on the crystal's structure and ground state.", "Against the structure on which the magnetic orders were first compared, the lowest one's relaxation strains the crystal by up to 1.3%."]}, "run_times": {"this_property": ["Our DFT code, r²SCAN single point with density of states (12 atoms, 500 k-points, 2,916-point k-mesh for the density of states, spin-polarised): 61 s on 16 vCPUs (AMD EPYC)."]}}